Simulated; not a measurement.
{"formula": "AlP", "space_group": "F-43m", "property": "the electronic and static permittivities, Born charges and optical vibrations at Γ", "method": {"name": "the dielectric response, starting from the crystal as relaxed in LDA", "program": "our DFT code", "run_in": "LDA", "as_run": ["Our DFT code calculated the response to a field and the vibrations at Γ by perturbation theory in LDA, for the relaxed crystal. The k-mesh may be coarse for the vibrations. It wasn't refined further, since a small error in their forces would change the static permittivity by under 4%."], "by_quantity": ["birefringence: LDA, of the electrons alone, at long wavelengths; in size", "refractive index: LDA, of the electrons alone, at long wavelengths"], "in_general": "Perturbation theory gives the electronic permittivity and, except in most magnets, the Born charges. Where it can't take the ground state's functional, another stands in. Harmonic vibrations give the ions' part. Against measurements, r²SCAN's electronic permittivity was typically 5% off (HSE06's 2%), at worst 31% high or 66% low, and the top frequency 3%. Across 120 crystals, r²SCAN's static permittivity was typically 4% off below 20, and 21% above. Our DFT code gives the electrons' response and force constants. A repeat uses VASP. Our own scripts take slopes where runs give only forces or Berry phases, impose symmetry and sum rules, find the modes, and apply Gonze and Lee's formulas."}, "notes": ["Our DFT code calculated the response to a field and the vibrations at Γ by perturbation theory in LDA, for the relaxed crystal. The k-mesh may be coarse for the vibrations. It wasn't refined further, since a small error in their forces would change the static permittivity by under 4%."], "structure": {"cell": {"a": 5.434}, "sites": [["Al", "4a", 0, 0, 0], ["P", "4c", 0.25, 0.25, 0.25]], "relaxed_in": "LDA", "starting_structure": "a measured one from the Crystallography Open Database"}, "values": {"electronic_permittivity": 8.33, "static_permittivity": 10.5, "refractive_index": 2.886, "birefringence": 0, "lowest_optical_vibration_at_Γ_in_cm⁻¹": 440, "highest_vibration_at_Γ_without_the_longitudinal_shift_in_cm⁻¹": 440, "highest_vibration_at_Γ_with_the_longitudinal_shift_in_cm⁻¹": 494}, "notes_on_the_results": {"notes": ["Electronic permittivity ε∞, with the ions held: 8.33. Well below the gap and above the vibrations, the mean gives a refractive index of 2.886.", "Born charges in e, as means over directions: Al +2.22, P −2.22.", "Static permittivity, with the ions free and the cell held: 10.5. The ions' part comes from the vibration at 440 cm⁻¹, whose kinetic energy is 53% Al and 47% P.", "Optical vibrations at Γ, without the longitudinal shift, in cm⁻¹: 440* (×3). Those marked * are infrared-active. With the field that a long polar wave brings, the highest frequency in any direction is 494 cm⁻¹."]}, "run_times": {"this_calculation": ["Our DFT code, LDA DFPT Γ-point phonons, permittivity and Born charges with their ground state (2 atoms, 6×6×6 k-mesh, 6×6×6 k-mesh for the field's response in a reduced basis): 4 s on 4 vCPUs (Intel Xeon)."]}}